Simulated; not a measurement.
{"material": "InAs₀.₇₅Sb₀.₂₅/CdSe on CdSe(110)", "family": "junctions between semiconductors of different families", "design": {"substrate": "CdSe", "face": "110", "first": "InAs0.75Sb0.25", "second": "CdSe"}, "junction": "InAs₀.₇₅Sb₀.₂₅/CdSe on CdSe(110)", "substrate": "CdSe", "face": "110", "method": "VASP. Each layer is strained to the substrate's lattice and relaxed in r²SCAN+rVV10. Its band edges are HSE06's, plus the shift that spin–orbit coupling gives the valence edge in r²SCAN. A superlattice of the two, relaxed in r²SCAN, lines them up. An alloy's conduction edge is the centre of its lowest unfolded valley. Its valence edge comes from the centre of its cell's three top levels, split again by the standard three-band formula, with its parents' calculated splitting under this strain and the cell's own strength of spin–orbit coupling.", "check_against_measurements": {"summary": "Against 14 measured junctions between families, the barrier for holes missed by 0.38 eV on average and by up to 0.75. Ten have germanium or its tin alloy as one side, six of them from one laboratory, and all ten steps came out too large in size. Only two join a III–V to a II–VI, and both came out about 0.2 eV too small. The other two, with silicon and copper chloride, came out 0.6 eV too small, and silicon-rich layers were left out of these rules after that was seen. Ten were measured on (001), where the offset depends on the interface's make-up, and all were calculated on (110). Barriers for electrons missed by 0.34 on average, their changes were no better than predicting none, and the gaps weren't scored.", "properties": {"barrier for holes": {"bar": "missed, with values 0.38 eV off on average against a bar of 0.34, though its error in a change is 0.17 where predicting no change has 0.49", "least_change_taken_as_resolved": "0.65 eV"}}, "failed": {"barrier for electrons": "an error in a change of 0.34 eV, against a bar of 0.17 and 0.33 for predicting no change"}}, "limits": "The atoms are at rest and the interfaces abrupt. Each layer is taken as coherent and uniform, whether or not it could be grown so. This method's gaps are mostly too small, by up to about 0.3 eV in cubic III–V compounds, 0.5 in cubic II–VI ones and 0.9 in ZnO, so it can close a narrow gap that is really open. Real interfaces between families mix and dope each other, which is left out. Against the centre of the top levels in cells of 256 atoms, in r²SCAN without spin–orbit coupling, an alloy's valence edge was mostly within 0.04 eV, but up to 0.12 too low in alloys of very unlike anions, whose highest, partly localised level lay up to 0.18 above it. The small cell also mixes the valleys, so the conduction edge can lie 0.3 eV above the cell's lowest level, and is then uncertain by about 0.1.", "definition": "A barrier is the step in energy that a carrier meets in passing from the first layer into the second, as the mean of the superlattice's two interfaces. For electrons it is the second layer's conduction edge less the first's, and for holes the first layer's valence edge less the second's.", "barriers_eV": {"HSE06": {"electrons": 0.176, "holes": 1.111}, "HSE06 with spin–orbit coupling": {"electrons": 0.176, "holes": 1.132}}, "alignment_as_calculated": "of type I, with both carriers in the first layer, though its smaller barrier is near enough to zero for the method's error to change the type", "first_layer": {"material": "InAs0.75Sb0.25", "cell": "one special quasirandom structure of 32 atoms", "unstrained_a_by_Vegards_law_A": 6.196, "mean_strain_in_plane_percent": -1.31, "strain_along_growth_axis_percent": 1.04, "mean_tensile_stress_in_plane_GPa": -1.4, "mean_bond_lengths_A": {"In–As": 2.637, "In–Sb": 2.773}, "band_gap_eV": {"HSE06": 0.217, "HSE06 with spin–orbit coupling": 0.08}, "HSE06_valleys_above_conduction_edge_eV": {"Γ": [0.0], "L": [1.2, 1.2, 0.98, 0.97], "X": [1.69, 1.69, 1.52], "Δ": [1.73, 1.74, 1.58]}, "splitting_of_top_two_valence_bands_from_its_parents_under_this_strain_eV": 0.091, "small_cells_own_highest_level_above_the_valence_edge_eV": 0.035, "structure_before_relaxing": {"cell_A": [[8.648, 0.0, 0.0], [0.0, 12.23, 0.0], [0.0, 0.0, 8.832]], "symbols": ["In", "As", "In", "As", "In", "As", "In", "As", "In", "As", "In", "As", "In", "Sb", "In", "As", "In", "As", "In", "As", "In", "Sb", "In", "Sb", "In", "As", "In", "As", "In", "Sb", "In", "As"], "positions_A": [[0.0, 0.0, 1.104], [0.0, 1.529, 3.312], [2.162, 3.058, 3.312], [2.162, 4.586, 1.104], [0.0, 0.0, 5.52], [0.0, 1.529, 7.728], [2.162, 3.058, 7.728], [2.162, 4.586, 5.52], [0.0, 6.115, 1.104], [0.0, 7.644, 3.312], [2.162, 9.172, 3.312], [2.162, 10.701, 1.104], [0.0, 6.115, 5.52], [0.0, 7.644, 7.728], [2.162, 9.172, 7.728], [2.162, 10.701, 5.52], [4.324, 0.0, 1.104], [4.324, 1.529, 3.312], [6.486, 3.058, 3.312], [6.486, 4.586, 1.104], [4.324, 0.0, 5.52], [4.324, 1.529, 7.728], [6.486, 3.058, 7.728], [6.486, 4.586, 5.52], [4.324, 6.115, 1.104], [4.324, 7.644, 3.312], [6.486, 9.172, 3.312], [6.486, 10.701, 1.104], [4.324, 6.115, 5.52], [4.324, 7.644, 7.728], [6.486, 9.172, 7.728], [6.486, 10.701, 5.52]]}, "structure_after_relaxing": {"cell_A": [[8.648, 0.0, 0.0], [0.0, 12.23, 0.0], [0.0, 0.0, 8.853]], "symbols": ["In", "As", "In", "As", "In", "As", "In", "As", "In", "As", "In", "As", "In", "Sb", "In", "As", "In", "As", "In", "As", "In", "Sb", "In", "Sb", "In", "As", "In", "As", "In", "Sb", "In", "As"], "positions_A": [[0.014, 0.014, 1.124], [0.018, 1.486, 3.306], [2.153, 3.019, 3.315], [2.147, 4.544, 1.153], [-0.001, 0.037, 5.516], [0.024, 1.487, 7.762], [2.078, 3.142, 7.749], [2.144, 4.54, 5.485], [0.005, 6.071, 1.216], [0.014, 7.665, 3.298], [2.15, 9.183, 3.305], [2.143, 10.714, 1.158], [0.089, 6.155, 5.425], [0.015, 7.652, 7.765], [2.162, 9.376, 7.754], [2.144, 10.72, 5.478], [4.313, -0.066, 1.208], [4.302, 1.495, 3.303], [6.489, 2.938, 3.238], [6.5, 4.553, 1.167], [4.326, -0.04, 5.428], [4.311, 1.489, 7.76], [6.581, 3.069, 7.848], [6.497, 4.545, 5.495], [4.318, 6.05, 1.2], [4.309, 7.661, 3.299], [6.497, 9.161, 3.319], [6.506, 10.713, 1.157], [4.229, 6.131, 5.437], [4.308, 7.651, 7.764], [6.485, 9.349, 7.743], [6.505, 10.717, 5.479]]}}, "second_layer": {"material": "CdSe", "cell": "four atoms", "unstrained_a_by_Vegards_law_A": 6.115, "mean_strain_in_plane_percent": 0.0, "strain_along_growth_axis_percent": 0.0, "mean_tensile_stress_in_plane_GPa": -0.0, "mean_bond_lengths_A": {"Cd–Se": 2.648}, "band_gap_eV": {"HSE06": 1.504, "HSE06 with spin–orbit coupling": 1.387}, "HSE06_valleys_above_conduction_edge_eV": {"Γ": [0.0], "L": [1.85, 1.85, 1.85, 1.85], "X": [2.48, 2.48, 2.48], "Δ": [2.58, 2.58, 2.58]}, "r2SCAN_splitting_of_top_two_valence_bands_eV": 0.0, "structure_before_relaxing": {"cell_A": [[4.324, 0.0, 0.0], [0.0, 6.115, 0.0], [0.0, 0.0, 4.324]], "symbols": ["Cd", "Se", "Cd", "Se"], "positions_A": [[0.0, 0.0, 1.081], [0.0, 1.529, 3.243], [2.162, 3.058, 3.243], [2.162, 4.586, 1.081]]}, "structure_after_relaxing": {"cell_A": [[4.324, 0.0, 0.0], [0.0, 6.115, 0.0], [0.0, 0.0, 4.324]], "symbols": ["Cd", "Se", "Cd", "Se"], "positions_A": [[0.0, 0.0, 1.081], [0.0, 1.529, 3.243], [2.162, 3.058, 3.243], [2.162, 4.586, 1.081]]}}, "superlattice_before_relaxing": {"cell_A": [[8.648, 0.0, 0.0], [0.0, 12.23, 0.0], [0.0, 0.0, 35.003]], "symbols": ["In", "As", "In", "As", "In", "As", "In", "As", "In", "As", "In", "As", "In", "Sb", "In", "As", "In", "As", "In", "As", "In", "Sb", "In", "Sb", "In", "As", "In", "As", "In", "Sb", "In", "As", "In", "As", "In", "As", "In", "As", "In", "As", "In", "As", "In", "As", "In", "Sb", "In", "As", "In", "As", "In", "As", "In", "Sb", "In", "Sb", "In", "As", "In", "As", "In", "Sb", "In", "As", "Cd", "Se", "Cd", "Se", "Cd", "Se", "Cd", "Se", "Cd", "Se", "Cd", "Se", "Cd", "Se", "Cd", "Se", "Cd", "Se", "Cd", "Se", "Cd", "Se", "Cd", "Se", "Cd", "Se", "Cd", "Se", "Cd", "Se", "Cd", "Se", "Cd", "Se", "Cd", "Se", "Cd", "Se", "Cd", "Se", "Cd", "Se", "Cd", "Se", "Cd", "Se", "Cd", "Se", "Cd", "Se", "Cd", "Se", "Cd", "Se", "Cd", "Se", "Cd", "Se", "Cd", "Se", "Cd", "Se", "Cd", "Se"], "positions_A": [[0.014, 0.014, 1.124], [0.018, 1.486, 3.306], [2.153, 3.019, 3.315], [2.147, 4.544, 1.153], [8.647, 0.037, 5.516], [0.024, 1.487, 7.762], [2.078, 3.142, 7.749], [2.144, 4.54, 5.485], [0.005, 6.071, 1.216], [0.014, 7.665, 3.298], [2.15, 9.183, 3.305], [2.143, 10.714, 1.158], [0.089, 6.155, 5.425], [0.015, 7.652, 7.765], [2.162, 9.376, 7.754], [2.144, 10.72, 5.478], [4.313, 12.164, 1.208], [4.302, 1.495, 3.303], [6.489, 2.938, 3.238], [6.5, 4.553, 1.167], [4.326, 12.19, 5.428], [4.311, 1.489, 7.76], [6.581, 3.069, 7.848], [6.497, 4.545, 5.495], [4.318, 6.05, 1.2], [4.309, 7.661, 3.299], [6.497, 9.161, 3.319], [6.506, 10.713, 1.157], [4.229, 6.131, 5.437], [4.308, 7.651, 7.764], [6.485, 9.349, 7.743], [6.505, 10.717, 5.479], [0.014, 0.014, 9.977], [0.018, 1.486, 12.159], [2.153, 3.019, 12.168], [2.147, 4.544, 10.006], [8.647, 0.037, 14.37], [0.024, 1.487, 16.616], [2.078, 3.142, 16.603], [2.144, 4.54, 14.339], [0.005, 6.071, 10.069], [0.014, 7.665, 12.152], [2.15, 9.183, 12.158], [2.143, 10.714, 10.011], [0.089, 6.155, 14.278], [0.015, 7.652, 16.619], [2.162, 9.376, 16.607], [2.144, 10.72, 14.331], [4.313, 12.164, 10.062], [4.302, 1.495, 12.157], [6.489, 2.938, 12.091], [6.5, 4.553, 10.02], [4.326, 12.19, 14.281], [4.311, 1.489, 16.613], [6.581, 3.069, 16.702], [6.497, 4.545, 14.348], [4.318, 6.05, 10.053], [4.309, 7.661, 12.152], [6.497, 9.161, 12.173], [6.506, 10.713, 10.011], [4.229, 6.131, 14.291], [4.308, 7.651, 16.617], [6.485, 9.349, 16.596], [6.505, 10.717, 14.333], [0.0, 0.0, 18.788], [0.0, 1.529, 20.95], [2.162, 3.058, 20.95], [2.162, 4.586, 18.788], [0.0, 0.0, 23.112], [0.0, 1.529, 25.274], [2.162, 3.058, 25.274], [2.162, 4.586, 23.112], [0.0, 0.0, 27.436], [0.0, 1.529, 29.598], [2.162, 3.058, 29.598], [2.162, 4.586, 27.436], [0.0, 0.0, 31.76], [0.0, 1.529, 33.922], [2.162, 3.058, 33.922], [2.162, 4.586, 31.76], [0.0, 6.115, 18.788], [0.0, 7.644, 20.95], [2.162, 9.172, 20.95], [2.162, 10.701, 18.788], [0.0, 6.115, 23.112], [0.0, 7.644, 25.274], [2.162, 9.172, 25.274], [2.162, 10.701, 23.112], [0.0, 6.115, 27.436], [0.0, 7.644, 29.598], [2.162, 9.172, 29.598], [2.162, 10.701, 27.436], [0.0, 6.115, 31.76], [0.0, 7.644, 33.922], [2.162, 9.172, 33.922], [2.162, 10.701, 31.76], [4.324, 0.0, 18.788], [4.324, 1.529, 20.95], [6.486, 3.058, 20.95], [6.486, 4.586, 18.788], [4.324, 0.0, 23.112], [4.324, 1.529, 25.274], [6.486, 3.058, 25.274], [6.486, 4.586, 23.112], [4.324, 0.0, 27.436], [4.324, 1.529, 29.598], [6.486, 3.058, 29.598], [6.486, 4.586, 27.436], [4.324, 0.0, 31.76], [4.324, 1.529, 33.922], [6.486, 3.058, 33.922], [6.486, 4.586, 31.76], [4.324, 6.115, 18.788], [4.324, 7.644, 20.95], [6.486, 9.172, 20.95], [6.486, 10.701, 18.788], [4.324, 6.115, 23.112], [4.324, 7.644, 25.274], [6.486, 9.172, 25.274], [6.486, 10.701, 23.112], [4.324, 6.115, 27.436], [4.324, 7.644, 29.598], [6.486, 9.172, 29.598], [6.486, 10.701, 27.436], [4.324, 6.115, 31.76], [4.324, 7.644, 33.922], [6.486, 9.172, 33.922], [6.486, 10.701, 31.76]]}, "superlattice_after_relaxing": {"cell_A": [[8.648, 0.0, 0.0], [0.0, 12.23, 0.0], [0.0, 0.0, 35.003]], "symbols": ["In", "As", "In", "As", "In", "As", "In", "As", "In", "As", "In", "As", "In", "Sb", "In", "As", "In", "As", "In", "As", "In", "Sb", "In", "Sb", "In", "As", "In", "As", "In", "Sb", "In", "As", "In", "As", "In", "As", "In", "As", "In", "As", "In", "As", "In", "As", "In", "Sb", "In", "As", "In", "As", "In", "As", "In", "Sb", "In", "Sb", "In", "As", "In", "As", "In", "Sb", "In", "As", "Cd", "Se", "Cd", "Se", "Cd", "Se", "Cd", "Se", "Cd", "Se", "Cd", "Se", "Cd", "Se", "Cd", "Se", "Cd", "Se", "Cd", "Se", "Cd", "Se", "Cd", "Se", "Cd", "Se", "Cd", "Se", "Cd", "Se", "Cd", "Se", "Cd", "Se", "Cd", "Se", "Cd", "Se", "Cd", "Se", "Cd", "Se", "Cd", "Se", "Cd", "Se", "Cd", "Se", "Cd", "Se", "Cd", "Se", "Cd", "Se", "Cd", "Se", "Cd", "Se", "Cd", "Se", "Cd", "Se", "Cd", "Se"], "positions_A": [[0.008, -0.033, 1.2], [0.02, 1.598, 3.259], [2.156, 3.148, 3.283], [2.166, 4.641, 1.123], [8.645, 0.165, 5.479], [0.023, 1.608, 7.723], [2.081, 3.253, 7.719], [2.138, 4.646, 5.459], [0.0, 6.116, 1.183], [0.017, 7.787, 3.214], [2.157, 9.319, 3.286], [2.165, 10.729, 1.077], [0.085, 6.265, 5.339], [0.014, 7.76, 7.691], [2.164, 9.484, 7.717], [2.143, 10.846, 5.454], [4.314, 12.21, 1.154], [4.302, 1.606, 3.205], [6.489, 3.065, 3.162], [6.481, 4.643, 1.07], [4.328, 12.313, 5.348], [4.313, 1.601, 7.694], [6.58, 3.184, 7.817], [6.502, 4.638, 5.447], [4.323, 6.132, 1.209], [4.307, 7.783, 3.265], [6.492, 9.282, 3.323], [6.482, 10.735, 1.127], [4.231, 6.223, 5.381], [4.309, 7.757, 7.704], [6.484, 9.458, 7.712], [6.506, 10.839, 5.465], [0.013, 0.128, 9.927], [0.016, 1.608, 12.099], [2.155, 3.139, 12.121], [2.149, 4.664, 9.963], [8.646, 0.157, 14.301], [0.033, 1.553, 16.549], [2.093, 3.157, 16.441], [2.148, 4.677, 14.277], [0.006, 6.189, 10.006], [0.013, 7.775, 12.097], [2.151, 9.294, 12.115], [2.143, 10.829, 9.969], [0.088, 6.294, 14.247], [0.025, 7.715, 16.628], [2.163, 9.427, 16.495], [2.147, 10.846, 14.277], [4.313, 12.283, 10.005], [4.305, 1.614, 12.103], [6.489, 3.067, 12.069], [6.501, 4.67, 9.985], [4.327, 12.322, 14.239], [4.302, 1.509, 16.631], [6.569, 3.068, 16.593], [6.492, 4.68, 14.33], [4.319, 6.167, 10.001], [4.311, 7.775, 12.1], [6.498, 9.274, 12.12], [6.505, 10.831, 9.967], [4.228, 6.279, 14.26], [4.299, 7.714, 16.633], [6.485, 9.365, 16.447], [6.503, 10.839, 14.268], [0.009, 0.062, 18.7], [-0.001, 1.41, 20.991], [2.156, 2.93, 20.975], [2.14, 4.465, 18.786], [0.001, -0.126, 23.149], [0.001, 1.412, 25.309], [2.16, 2.951, 25.302], [2.165, 4.477, 23.132], [-0.0, -0.104, 27.483], [0.002, 1.411, 29.656], [2.161, 2.945, 29.634], [2.161, 4.474, 27.472], [-0.0, -0.117, 31.822], [-0.003, 1.455, 33.982], [2.161, 3.042, 34.056], [2.161, 4.462, 31.803], [0.003, 6.064, 18.834], [-0.005, 7.526, 21.038], [2.158, 9.036, 20.968], [2.126, 10.669, 18.856], [0.002, 6.002, 23.197], [0.0, 7.541, 25.343], [2.161, 9.068, 25.311], [2.163, 10.575, 23.134], [0.001, 6.006, 27.498], [0.0, 7.537, 29.655], [2.161, 9.066, 29.632], [2.16, 10.594, 27.474], [0.001, 5.988, 31.799], [-0.006, 7.558, 33.951], [2.161, 9.128, 34.025], [2.159, 10.583, 31.798], [4.319, -0.065, 18.881], [4.323, 1.423, 21.065], [6.491, 2.927, 21.029], [6.506, 4.471, 18.86], [4.323, -0.128, 23.204], [4.322, 1.421, 25.343], [6.488, 2.944, 25.318], [6.483, 4.485, 23.166], [4.324, -0.113, 27.497], [4.322, 1.415, 29.655], [6.487, 2.936, 29.621], [6.486, 4.478, 27.474], [4.323, -0.126, 31.805], [4.325, 1.457, 33.948], [6.484, 3.047, 34.01], [6.486, 4.47, 31.77], [4.32, 6.02, 18.808], [4.33, 7.525, 21.0], [6.491, 9.059, 20.934], [6.523, 10.667, 18.794], [4.323, 6.016, 23.176], [4.324, 7.542, 25.335], [6.487, 9.071, 25.302], [6.485, 10.576, 23.12], [4.323, 6.007, 27.493], [4.323, 7.536, 29.655], [6.486, 9.067, 29.638], [6.488, 10.592, 27.472], [4.322, 5.989, 31.804], [4.329, 7.557, 33.962], [6.485, 9.152, 34.056], [6.487, 10.582, 31.809]]}, "run_times": ["r²SCAN+rVV10 relaxation of a strained layer in VASP, 2 runs (4 to 32 atoms): 78 to 3,621 s each on 16 vCPUs (AMD EPYC, Intel Xeon).", "r²SCAN and HSE06 levels of a strained layer in VASP, 2 runs (4 to 32 atoms): 154 to 2,361 s each on 16 vCPUs (AMD EPYC, Intel Xeon).", "r²SCAN levels of a strained layer, without and with spin–orbit coupling, in VASP, 2 runs (4 to 32 atoms): 60 to 1,570 s each on 16 vCPUs (AMD EPYC).", "r²SCAN relaxation of the superlattice in VASP, 2 runs (128 atoms): 4,128 to 5,888 s each on 60 vCPUs (AMD EPYC)."]}